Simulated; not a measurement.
{"formula": "SrGa2O4", "space_group": "P2_1/c", "property": "point defect", "of": {"defect": "Cl on O's site", "site": ["O", "4e", 0.1852, 0.7164, 0.4163]}, "method": {"name": "r²SCAN supercell at one k-point, searched from several starting structures in PBEsol, relaxed in VASP, given its energies by single points in our DFT code, corrected for its size, and set against HSE06's band edges, with VASP's changes of energy in a larger supercell of 224 atoms", "program": "VASP 6.6.1 for the supercells' structures, with our DFT code for their energies, our DFT code for the band edges and the permittivity, and pydefect 0.10.1 for the correction", "known_error": "Twenty donors' levels were 0.15 eV from measured ones on average, but the seven deeper than 0.1 eV were 0.4 off and the worst 1.4; formation energies were 0.5 eV off for Schottky and Frenkel pairs, nearly all in halides, and a like calculation of neutral oxygen vacancies was 0.8 eV off; those tests had no larger supercell. All those tests but the oxygen vacancies' had VASP's energies for the supercells, and not our DFT code's. The cells weren't relaxed again in our DFT code, which would usually change the energies only slightly."}, "notes": ["Only the nearest neighbours are listed, so longer bonds may be left out. An element's sites are numbered in the order in which the structure lists them. HSE06 often makes so wide a gap too narrow, by a few tenths of an eV or, in the widest, by over 2 eV, so levels may lie further from one edge or both than is given, and one just inside the true gap may be missed. The edges' error also passes into the formation energies of charged states, and of those with a shallow or localised carrier.", "The remaining notes are on the crystal's structure and ground state.", "The gap in r²SCAN is typically 20 to 30% too narrow, by our tests."], "caution": "Some of these results are doubtful; see the notes after them.", "structure": {"cell": {"a": 8.119, "b": 10.752, "c": 12.002, "beta": 131.05}, "sites": [["Sr", "4e", 0.2035, 0.1532, 0.1994], ["Sr", "4e", 0.2208, 0.6089, 0.2256], ["Ga", "4e", 0.1683, 0.1144, 0.905], ["Ga", "4e", 0.2585, 0.6142, 0.9296], ["Ga", "4e", 0.3486, 0.1371, 0.5677], ["Ga", "4e", 0.4025, 0.6348, 0.593], ["O", "4e", 0.0829, 0.5353, 0.7498], ["O", "4e", 0.1056, 0.2413, 0.4542], ["O", "4e", 0.1852, 0.7164, 0.4163], ["O", "4e", 0.2449, 0.5197, 0.0524], ["O", "4e", 0.3165, 0.0266, 0.0794], ["O", "4e", 0.3144, 0.1165, 0.8355], ["O", "4e", 0.4524, 0.135, 0.472], ["O", "4e", 0.4637, 0.7176, 0.7516]], "relaxed_in": "r²SCAN", "starting_structure": "a calculated one from the Materials Project"}, "values": {"host_band_gap_eV": 4.53, "stable_charges": [1, 0], "further_charges_may_be_stable": true, "transition_levels": [{"charges": "+1/0", "above_valence_band_eV": null, "below_conduction_band_eV": null}], "formation_energy_with_fermi_level_at_valence_band_top_eV": {"+1": -1.94, "0": null, "-1": 6.96}, "formation_energy_with_fermi_level_in_mid_gap_eV": 0.32, "growth_for_these_energies": {"favours_the_defect": "most", "chemical_potentials_from_elements_at_0_K_eV": {"Cl": -2.58, "O": -3.38}, "in_equilibrium_with": ["solid SrCl₂ from the Materials Project", "solid GaO from our own calculations"]}, "unpaired_electrons": {"+1": 0, "0": 1}}, "ground_state": {"method": "r²SCAN", "program": "our DFT code", "energy_above_hull_meV_per_atom": 0, "magnetic_order": "none"}, "notes_on_the_results": {"notes": ["Charges from +1 to −1 were calculated, in a supercell of 112 atoms whose images lie 12.0 Å apart. There, at one mean-value k-point, away from Γ, VASP relaxed 32 defect structures with PBEsol, and then, with r²SCAN, the best at each charge that the defect held. A relaxation stops, often at its first step in the second functional, once it is predicted to gain under 4 meV more in the first or 8 meV in the second, and that gain is counted. One that runs out of steps may have up to 50 meV left. The size correction (after Kumagai and Oba) uses a static permittivity of 8.9 to 13.2 by axis. Each of three sites of O had its own search through the charges. The numbers here are for the site O3, on which the defect costs least in r²SCAN, to within 0.05 eV, at a charge of 0. Of the eight sites that O has, only three were calculated.", "Aligned by the mean electrostatic potential, HSE06's valence-band top lies 0.80 eV below r²SCAN's, and its conduction-band bottom 0.33 eV above r²SCAN's, whose gap is 3.39 eV with the supercell's settings. Unless it is said below, a deep level stays put while those edges move, so its depth changes by that edge's shift.", "The formation energies and levels are from single points in our DFT code with r²SCAN, at the same k-point, on the structures that VASP relaxed: the perfect cell's and the defect's at charges of +1 and −1, and also as the trapped electron distorts it. The elements' energies are our DFT code's too, as the chemical potentials are. The structures, the spins, the orbitals that decide which states count, the changes in the larger supercell and the relaxation that follows a capture are VASP's. So are r²SCAN's own gap and band edges above. Any other structure's energy is VASP's, plus the two codes' difference at the nearest of those charges.", "With r²SCAN, VASP also relaxed the states that are stable or nearly so in a larger supercell, of 224 atoms whose images lie 16.1 Å apart, and corrected them likewise. That changed their energies by +0.02 eV at +1, −0.01 eV at 0 with the electron trapped and −0.06 eV at −1. The results include those changes, while the structures, the relaxation that follows a capture and any other state's energy are the first cell's. Counting from the valence-band top, the first cell alone gave (+1/0) at 4.15 eV. Not all of that is settled.", "It isn't known whether the defect can turn negative.", "At a charge of +1, it has 2 Ga at 2.26 to 2.63 Å and 2 Sr at 2.85 to 3.00 Å, where O had 2 Ga at 1.86 to 1.89 Å and 2 Sr at 2.57 to 2.74 Å, and lies 0.3 Å off the site. At a charge of 0 the defect has the localised electron. 43% of its orbital is on one Ga, with 26% in all on two O and 13% on one Cl nearby. The Ga's 3 bonds to O, of 1.82 Å, lengthen by 0.09 Å, and its bond to Cl, of 2.26 Å, lengthens by 0.36 Å. The Ga moves 0.35 Å relative to those neighbours.", "At a charge of −1 it or the atoms near it can rearrange, but the best such structure that was found misses being stable by 0.24 eV where it comes nearest: it has 3 Ga at 2.40 to 3.01 Å, 2 Sr at 2.74 to 3.27 Å and 1 O at 2.87 Å, where O had 2 Ga at 1.86 to 1.89 Å and 2 Sr at 2.57 to 2.74 Å, and lies 1.1 Å off the site, and 2 O atoms have moved 0.5 to 0.7 Å away from the defect's site.", "The following capture's numbers are only for information, and aren't settled, since the energy of one of its two charges isn't. At a charge of 0 the defect can capture a hole from the valence-band top, which frees 4.13 eV. The atoms then move, by 6.7 amu^½ Å in mass-weighted distance, and give 1.84 eV to phonons, so the emission peaks at 2.29 eV. Of that relaxation, 0.35 eV is the correction for the cell's size, mostly for the ions' polarisation beyond it. The motion and its forces are only those within the cell. By the forces that set off that motion, the phonons' mean energy is 41 meV, and so the Huang–Rhys factor is 45. That makes the band 0.64 eV wide at half its height in the cold, and 0.79 eV at 300 K. The two states' parabolas cross 0.71 eV up, which is the classical barrier to capture without light. Any error in HSE06's gap passes into these energies.", "At a charge of −1 the extra electrons spread widely from each of the search's usual starting structures that settled in PBEsol, whose conduction band lies too low. So four distorted starting structures were relaxed again at a k-point where that band lies 0.63 eV higher. The lowest structure that kept those electrons localised was relaxed in r²SCAN at the usual k-point, and kept them there too.", "The levels on the other sites are only for information, and are from r²SCAN's energies in the first supercell, counted from HSE06's valence-band top. On O8 it costs 0.41 eV more in mid-gap, and has (+1/0) at 3.91 eV. On O7 it costs 0.95 eV more in mid-gap, and has (+1/0) at 4.28 eV, though that isn't settled. On O7 the levels aren't settled, since at a charge of −1 the whole cell rearranged. Started from the same rearrangement, the perfect supercell gains nothing that matters in PBEsol, so the rearrangement is the defect's own, and reaches too far for this cell. So a lower state on another site may have been missed.", "At a charge of 0 the electron is loosely trapped. In our tests such ones came out up to 1.1 eV deeper than in HSE06, so that charge's energy and levels aren't settled.", "These numbers aren't settled, and are only for information. With the Fermi level at the valence-band top, the formation energy came out at 2.18 eV at a charge of 0. A localised carrier's energy is from an orbital of the distorted cell without it, and moves with its band edge from r²SCAN to HSE06. Counted from the valence-band top, the runs put the level (+1/0) at 4.12 eV.", "Cl₂ and O₂ are taken as no richer than at 1000 K and 1 bar, and all else is at 0 K. With the Fermi level less than 1.94 eV above the valence-band top its energy is below zero, so it would form until it had pushed the Fermi level back. The supercell's shape and volume were held, and the strain around this Cl reaches its images, so the formation energies may be too high or too low."]}, "run_times": {"this_property": ["Our DFT code, r²SCAN single point (56 atoms, 16 k-points): 11 s on 16 vCPUs (AMD EPYC).", "Our DFT code, HSE06 single point with band energies (56 atoms, 8 k-points, bands at 5 k-points): 5.8 min on 32 vCPUs (AMD EPYC).", "Our DFT code, r²SCAN single point with band energies (56 atoms, 36 k-points, bands at 4 k-points): 20 s on 16 vCPUs (AMD EPYC).", "Our DFT code, r²SCAN DFPT Γ-point phonons, permittivity and Born charges with their ground state (56 atoms, 16 k-points, further k-points of its own for the field's response): 9.4 min on 16 vCPUs (AMD EPYC).", "pydefect, finite-size charge corrections, 48 runs: 2 to 4 s each on 4 vCPUs, summing to 2.3 min.", "Our DFT code, r²SCAN single point, 4 runs (112 atoms, 1 k-point): from 56 s to 1.9 min (charged cell) on 4 vCPUs (Intel Xeon), summing to 4.8 min.", "Our DFT code, r²SCAN single point with band energies (56 atoms, 36 k-points, bands at 12 k-points): 73 s on 4 vCPUs (Intel Xeon).", "Its runs, timed or not, include those on the perfect crystal, and any on an element, but not those behind its hull of competing phases."]}}